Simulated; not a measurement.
{"property": "capture of carriers at a defect's level", "host": "α-Al₂O₃", "formula": "Al2O3", "space_group": "R-3c", "defect": "La on a site of Al next to Si on a site of Al", "symbol": "La_Al–Si_Al", "level": "(-2/-3)", "series": ["Capture at the levels of La_Al–Si_Al in α-Al₂O₃", "Capture at the (-2/-3) level of La_Al in α-Al₂O₃, alone and with a neighbouring defect", "Capture at the (-2/-3) level of Si_Al in α-Al₂O₃, alone and with a neighbouring defect"], "method": "Every value is calculated by DFT, and not measured, in our plane-wave PAW DFT code. Each is under its method's name: the screened hybrid HSE06; DD-r²SCAN, which is r²SCAN with a share of 1/ε∞ = 0.322 of unscreened exact exchange; the middle-range hybrid HISS; or plain r²SCAN, whose gap is too narrow. The cell has 190 sites, on r²SCAN's lattice, with one mean-value k-point and smooth cutoffs centred on 510 eV (HSE06 and HISS) and 540 eV (DD-r²SCAN and r²SCAN). Each charge's start came from a search of many sites, shapes and spins in r²SCAN and HSE06, on an earlier build. HSE06 relaxed those starts. To find two states that a downhill path joins, one charge's structure is then given the other charge and relaxed. Each method relaxed both states at those spins, and followed each along the line through the minima, with closed shells kept unpolarised. Lower electronic states were searched for at both minima's structures, and not at the other points. The points take a looser SCF tolerance than the default, which moved a test's energy by under 0.2 meV. Where the carrier leaves its orbital on the defect, the difference of the two curves is extended as a straight line. Levels have Kumagai and Oba's correction (Phys. Rev. B 89, 195205), and count from that method's own band edges. The ions beyond the cell are added, as a second vibration that a point charge displaces, to the relaxation energies, Huang–Rhys factors, light, barriers and cross-sections. Cross-sections follow Alkauskas, Yan and Van de Walle (Phys. Rev. B 90, 075202), on each method's anharmonic curves. All take HSE06's electron–phonon coupling with the bands within 26 meV of the edge, uncorrected for the cell's charge, and a point charge's Sommerfeld factor at HSE06's harmonic mean mass. That analysis is by our own code. There is no spin–orbit coupling, dispersion term, vibrational entropy or narrowing of the gap by vibrations.", "lab_check": {"result": "This kind missed most of the marks that were set before it was compared with measurements. Only its levels passed. The figures are HSE06's, mostly for Si, Ge and GaN, and no gate oxide or silicon nitride was checked.", "levels": "Passed in HSE06 and DD-r²SCAN, and missed in the other two. 55 of 57 were found, and missed by 0.13 eV on average (10% of the gap), and by up to 0.67. DD-r²SCAN's missed by 0.13, HISS's by 0.18 and r²SCAN's by 0.28. Differences within a host missed by 0.14 eV, which is 90% of their mean size, though those over 0.2 eV had the right sign in 93% of pairs. The only three in oxides (Ga₂O₃ and ZnO) were all about 0.4 eV too shallow (34 to 71% of their depth). HSE06's gaps of GaN and AlN are 8% too narrow, and the other hybrids' 5 to 16% too wide. Oxides' gaps may be further off.", "relaxation_energies": "Missed. 20 were too large by 0.17 eV on average (53% of the measured mean), as an offset and not a factor, and the other hybrids' were larger still. In GaN about 0.07 eV of that comes from how the measured ones are defined. Changes within a host were good to 28%, and those over 0.1 eV had the right sign in 96% of pairs. Ten phonon energies were 37% too low, largely as they leave out the ions beyond the cell.", "light": "Missed. All 16 energies were too low, by 0.45 eV on average (17%; DD-r²SCAN's missed by 12% and HISS's by 11%) and by up to 1.3 in ZnO, though changes over 0.2 eV within a host all had the right sign. Ten widths in GaN were within 11% on average, but their order was unreliable.", "cross_sections": "Missed badly. 30 of 44 got a value. The 16 that release under three times their relaxation energy were off by a median factor of 10, and by up to 10⁵. The other 14 were off by a median factor of about 6,000, and by up to 10¹⁰ or more, nearly all too low, as were all 7 at attractive centres.", "barriers": "Missed. The cross-sections' own had a value for only 11, which missed by 0.02 eV on average, or as much as their size. Of the 16 classical barriers on the curves, 8 were under 0.1 eV, and the rest were 0.12 to 2.3 eV. So a high barrier or a small cross-section here doesn't show that the real capture is slow."}, "known_error": "A random sample, of 69 levels of 25 defects, was repeated in HSE06 in a cell about twice as large, at one k-point. In gaps over 2 eV the levels moved by 0.3% of the gap on average, the relaxation energies by 1.5% of their mean and the barriers by 5% of theirs. In narrower gaps those were 1.3%, 7% and 27%, the last mostly in a few cases. Cross-sections typically moved under twofold, but at worst by over 10⁵ (in Ge). By the later, fuller set of those repeats, about one in nine distances between the minima, and one in seven Huang–Rhys factors, moved by 10% or more. Searching 26 crossings in all coordinates changed their barriers by about 20% of their mean, and lowered 5 by over 0.1 eV. In a small cell, VASP's HSE06 repeated 172 sums of the two relaxation energies to 0.3% of their mean in the wider gaps, and to 0.5% in the narrower. In one more it ended in another electronic state, and was 55% higher. A barrier that rests on an extended curve is rough. Searching 61 defects again, with three times the random moves, found a lower state at 7 of their 183 stable charges (4%).", "definitions": "Q is the mass-weighted distance along the straight line from the higher charge's minimum (x = 0) to the lower's (x = 1). A charge's relaxation energy is its energy at the other's structure above its own minimum. Its phonon energy is from the cell's curvature along Q about that minimum, and its Huang–Rhys factor counts the phonons in its relaxation. A barrier on the curves is the least classical energy at which the two states meet, with the carrier at its band's edge. Tunnelling or a crossing off the line can make a real activation energy far lower, and a repulsive centre's field adds to it. Marcus's is (released − λ)²/4λ, for the mean relaxation energy λ, where the two are within twofold. A capture is inverted if it releases more than the final charge's relaxation energy. Light's energies are vertical ones, between the level and that band's edge. They're given where they lie in the gap and both charges keep the carrier on the defect, and don't show that it glows. A width is at half height, for a Gaussian. It takes one vibration along the line for all those in the cell, and so is narrower than they would give wherever soft and stiff ones both take part. A cross-section is for direct capture by many phonons alone, into one final structure, and is the coefficient over √(3kT/m), with the density-of-states mass. It leaves out capture through excited or hydrogen-like states, other vibrations, Auger capture and light, so a real one can be far larger. The carrier is taken to be in its band, though many oxides trap holes by themselves. A host's atom between the sites, with an empty site beside it, has sometimes just swung aside by about 1 Å, with its bonds whole. A small v is a vacancy.", "notes_with_values_in_HSE06_unless_they_name_another_method": ["Some of these results are doubtful; see the notes after them."], "band_gap_eV": {"HSE06": 8.11, "DD-r²SCAN": 10.15, "HISS": 9.45, "r²SCAN": 7.15}, "level_above_valence_band_eV": {"HSE06": 7.33, "DD-r²SCAN": 8.52, "HISS": 8.02, "r²SCAN": 6.67}, "distance_between_the_minima_u½Å": {"HSE06": 2.51, "DD-r²SCAN": 2.6, "HISS": 2.59, "r²SCAN": 2.5}, "longest_move_of_an_atom_Å": {"HSE06": 0.24, "DD-r²SCAN": 0.24, "HISS": 0.25, "r²SCAN": 0.22}, "part_of_each_relaxation_energy_from_ions_beyond_the_cell_eV": 0.39, "states": [{"charge": -2, "net_spin_μB": 1, "structure_in_HSE06": "One La lies 0.49 Å from a 6-fold site of Al, with 8 O at 2.06 to 2.94 Å. One Si lies between the sites, with 3 O at 1.81 to 1.94 Å. A 6-fold site of Al is empty, 2.56 Å from the La and 1.09 Å from the Si. Those two atoms are 3.05 Å apart.", "relaxation_energy_eV": {"HSE06": 1.4, "DD-r²SCAN": 1.51, "HISS": 1.52, "r²SCAN": 1.38}, "phonon_energy_meV": {"HSE06": 38, "DD-r²SCAN": 39, "HISS": 39, "r²SCAN": 37}, "Huang_Rhys_factor": {"HSE06": 30.0, "DD-r²SCAN": 32.0, "HISS": 32.0, "r²SCAN": 30.0}}, {"charge": -3, "net_spin_μB": 0, "structure_in_HSE06": "One La lies 0.52 Å from a 6-fold site of Al, with 8 O at 2.07 to 2.98 Å. One Si lies 0.91 Å from a 6-fold site of Al, with 3 O at 1.90 to 2.07 Å and 1 Al at 2.37 Å. Those two atoms are 2.77 Å apart.", "relaxation_energy_eV": {"HSE06": 1.59, "DD-r²SCAN": 1.77, "HISS": 1.78, "r²SCAN": 1.54}, "phonon_energy_meV": {"HSE06": 41, "DD-r²SCAN": 42, "HISS": 43, "r²SCAN": 41}, "Huang_Rhys_factor": {"HSE06": 33.0, "DD-r²SCAN": 36.0, "HISS": 36.0, "r²SCAN": 31.0}}], "electron_capture": {"reaction": "La_Al–Si_Al(-2) + e⁻ → La_Al–Si_Al(-3)", "centre": "repulsive", "energy_released_eV": {"HSE06": 0.78, "DD-r²SCAN": 1.63, "HISS": 1.43, "r²SCAN": 0.49}, "barrier_on_the_curves_eV": {"DD-r²SCAN": 0.0, "HISS": 0.02}, "Marcus's_barrier_eV": {"HSE06": 0.08, "DD-r²SCAN": 0.0, "HISS": 0.01, "r²SCAN": 0.16}, "absorbed_light_that_frees_the_carrier_eV": {"HSE06": 2.18, "DD-r²SCAN": 3.14, "HISS": 2.94, "r²SCAN": 1.87}, "doubts_on_the_cross_section": "With the coupling at La_Al–Si_Al(-2) instead, HSE06 gives 5.1e-19 cm².", "direct_multiphonon_cross_section_at_300_K_cm²": {"HSE06": 1.3e-20, "DD-r²SCAN": 3.7e-19, "HISS": 2.2e-19, "r²SCAN": 6.6e-22}, "its_range_among_the_hybrids_in_decades": 1.5, "in_HSE06": {"coupling_eV_per_u½Å": 0.017, "coupling_taken_at": "La_Al–Si_Al(-3)", "Sommerfeld_factor_at_300_K": 0.00023, "coefficient_at_300_K_cm³_per_s": 2.4e-13, "cross_section_cm²": {"150 K": 4.2e-22, "450 K": 7e-20}, "its_activation_energy_near_300_K_eV": 0.12}}, "hole_capture": {"reaction": "La_Al–Si_Al(-3) + h⁺ → La_Al–Si_Al(-2)", "centre": "attractive", "energy_released_eV": {"HSE06": 7.33, "DD-r²SCAN": 8.52, "HISS": 8.02, "r²SCAN": 6.67}, "barrier_on_the_curves_eV": {"HSE06": "over 2.5", "DD-r²SCAN": "over 2.5", "HISS": "over 2.5", "r²SCAN": "over 2.5"}, "Marcus's_barrier_eV": {"HSE06": "over 2.5", "DD-r²SCAN": "over 2.5", "HISS": "over 2.5", "r²SCAN": "over 2.5"}, "emitted_light_eV": {"HSE06": 5.93, "DD-r²SCAN": 7.0, "HISS": 6.5, "r²SCAN": 5.28}, "its_width_at_0_K_eV": {"HSE06": 0.64, "DD-r²SCAN": 0.65, "HISS": 0.65, "r²SCAN": 0.63}, "doubts_on_the_cross_section": "In HSE06 the capture releases over three times its relaxation energy, where one vibration gives far too little, and other routes usually take over. An attractive centre often captures much faster through its hydrogen-like states.", "direct_multiphonon_cross_section_at_300_K_cm²": {"HSE06": "under 1e-24", "DD-r²SCAN": "under 1e-24", "HISS": "under 1e-24", "r²SCAN": "under 1e-24"}, "in_HSE06": {"coupling_eV_per_u½Å": 0.063, "coupling_taken_at": "La_Al–Si_Al(-2)", "Sommerfeld_factor_at_300_K": 46.0}}, "agreement_between_methods": {"the_level_lies": {"in the gap's upper half": "HSE06, DD-r²SCAN, HISS and r²SCAN"}, "the_lower_barrier_on_the_curves_is": {"the electron's": "HSE06, DD-r²SCAN, HISS and r²SCAN"}, "the_electron's_capture_is": {"not inverted": "HSE06, DD-r²SCAN, HISS and r²SCAN"}, "the_hole's_capture_is": {"inverted": "HSE06, DD-r²SCAN, HISS and r²SCAN"}, "range_of_λ_among_the_hybrids_as_percent_of_its_mean": 10}, "atoms_in_HSE06": {"orbital_that_takes_the_carrier": "By Löwdin's projections at x = 0.5 and one k-point, which can make like atoms differ, it has 53% on Si1 (mostly p) and 19% on La1 (mostly d), and 1% on the half of the atoms that is furthest from the defect.", "bonds_and_near_distances_that_change_most_Å_from_-2_to_-3": ["Al1–O12 2.187 → 2.420", "O14–Al1 2.236 → 2.462", "Al1–O13 2.200 → 2.413", "O3–Si1 1.941 → 2.070", "O10–La1 3.119 → 3.231", "O11–La1 3.227 → 3.329"], "columns": "atom | place at x = 0, in Å from the defect's middle | move to x = 1, in Å | moments at x = 0 and 1, in μB | Bader charges likewise", "nearest_atoms": ["La1 | 1.39 0.78 0.92 | -0.09 -0.03 -0.06 | 0.11 0.00 | 2.07 1.96", "Si1 | -0.67 -0.37 -1.01 | 0.06 0.03 0.19 | 0.43 0.00 | 1.12 0.47", "O1 | -2.46 -0.28 -0.77 | -0.06 0.02 0.01 | 0.04 0.00 | -1.75 -1.74", "O2 | 0.18 1.24 -1.01 | 0.04 0.11 -0.07 | 0.09 0.00 | -1.70 -1.69", "O3 | 0.11 -2.13 -0.78 | 0.06 -0.12 0.00 | 0.08 0.00 | -1.74 -1.73", "O4 | 0.56 -0.98 1.62 | 0.02 -0.02 0.09 | 0.04 0.00 | -1.59 -1.60", "O5 | -1.43 0.92 1.52 | -0.02 0.02 0.04 | 0.02 0.00 | -1.70 -1.69", "O6 | 0.74 2.81 1.44 | 0.00 0.01 0.00 | 0.00 0.00 | -1.65 -1.67", "O7 | -1.63 -1.80 1.55 | 0.00 0.01 0.02 | 0.01 0.00 | -1.70 -1.71", "O8 | 3.60 0.83 1.43 | -0.03 -0.02 0.00 | 0.00 0.00 | -1.67 -1.68", "O9 | 2.49 -0.35 -0.89 | 0.02 0.00 -0.02 | 0.01 0.00 | -1.67 -1.67", "Al1 | -0.71 -0.42 -3.43 | 0.00 0.01 0.24 | 0.03 0.00 | 2.53 2.49", "O10 | 2.41 -0.53 3.56 | 0.02 -0.02 0.03 | 0.00 0.00 | -1.72 -1.73", "O11 | 2.56 2.31 3.51 | 0.01 0.00 0.01 | 0.00 0.00 | -1.72 -1.73", "O12 | 0.02 -1.69 -5.06 | 0.02 -0.02 -0.03 | 0.00 0.00 | -1.72 -1.72", "O13 | -2.18 -0.40 -5.06 | -0.02 0.00 -0.03 | 0.00 0.00 | -1.72 -1.72", "O14 | 0.03 0.86 -5.10 | 0.01 0.02 -0.04 | 0.00 0.00 | -1.72 -1.72"]}, "curves_in_HSE06": {"columns": "x | Q in u½Å | the cell's energy in eV above its own minimum, of La_Al–Si_Al(-2) | of La_Al–Si_Al(-3). Brackets mark a point that the curve leaves out, as one charge's electrons are changing their state there or before it, and a dash one that wasn't obtained.", "points": ["-1.60 | -4.03 | 2.070 | –", "-1.12 | -2.81 | 1.369 | (3.478)", "-0.74 | -1.85 | 0.604 | (2.879)", "-0.37 | -0.92 | 0.147 | (2.072)", "0.00 | 0.00 | 0.000 | 1.200", "0.25 | 0.63 | 0.066 | 0.692", "0.50 | 1.25 | 0.259 | 0.313", "0.75 | 1.88 | 0.573 | 0.080", "1.00 | 2.51 | 1.001 | 0.000", "1.33 | 3.34 | 1.751 | 0.146", "1.68 | 4.20 | 2.743 | 0.608", "2.02 | 5.06 | 3.998 | 1.408", "2.37 | 5.95 | 5.601 | 2.610"]}, "host_crystal": {"primitive_cell_Å": ["-4.7596 0.0000 0.0000", "2.3798 -4.1219 0.0000", "-2.3798 1.3740 4.3321"], "supercell_matrix": [[-2, -3, -1], [0, 2, -1], [3, 0, -1]], "nearest_image_Å": 12.7, "means_over_directions_in_r²SCAN": {"optical_permittivity": 3.1, "static_permittivity": 10.1, "mean_longitudinal_optical_phonon_meV": 108}, "masses_of_one_band_and_valley_in_HSE06": {"electron": {"density_of_states": 0.38, "harmonic_mean": 0.38}, "hole": {"density_of_states": 2.1, "harmonic_mean": 0.9}}}, "notes_on_the_results": {"notes_with_values_in_HSE06_unless_they_name_another_method": ["In La_Al–Si_Al(-2), Si has left its site.", "La_Al–Si_Al(-2) is never the lowest charge (a negative U), by at least 0.14 eV: -1 and -3 are equal at 7.47 eV from the valence band's edge."]}, "run_times": ["HSE06 relaxation and search for lower electronic states in our DFT code, 3 runs (190 atoms): 21 to 29 s each on one H100.", "HSE06 in our DFT code: both charges' relaxations, the points of both curves, and the searches for lower electronic states (190 atoms): 155 s on one H100.", "HSE06 relaxation of the perfect supercell, and band edges in the primitive cell, in our DFT code (190 atoms): 22 s on one H200.", "HSE06 electron–phonon couplings with the band edges in our DFT code (190 atoms): 113 s on one H100.", "DD-r²SCAN in our DFT code: both charges' relaxations, the points of both curves, and the searches for lower electronic states (190 atoms): 260 s on one H100.", "DD-r²SCAN relaxation of the perfect supercell, and band edges in the primitive cell, in our DFT code (190 atoms): 14 s on one H200.", "HISS in our DFT code: both charges' relaxations, the points of both curves, and the searches for lower electronic states (190 atoms): 312 s on one H100.", "HISS relaxation of the perfect supercell, and band edges in the primitive cell, in our DFT code (190 atoms): 28 s on one H200.", "r²SCAN in our DFT code: both charges' relaxations, the points of both curves, and the searches for lower electronic states (190 atoms): 833 s on 32 vCPUs (AMD EPYC 9755).", "r²SCAN relaxation of the perfect supercell, and band edges in the primitive cell, in our DFT code (190 atoms): 12 s on 32 vCPUs (AMD EPYC)."]}